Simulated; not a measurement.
{"formula": "LaPO4", "space_group": "P6_222", "property": "infrared spectrum", "method": {"name": "r²SCAN, from the harmonic vibrations at Γ and the Born charges", "program": "dft", "known_error": "In our tests of r²SCAN on 200 measured infrared and Raman lines of 41 crystals, half of the frequencies were within 1.6% and nine in ten within 7%, soft ones worst, but no intensity was compared with a measurement."}, "notes": ["By symmetry, the optical modes are 3A1 + 8E2, seen in Raman spectra alone; 4A2, seen in infrared spectra alone; 9E1, seen in both Raman and infrared spectra; and 5B1 + 5B2, seen in neither.", "Only a few kinds of bond are examined in naming a mode's motion, so it may also stretch others.", "The lines are at their harmonic, transverse frequencies. Stability away from Γ wasn't calculated. Intensities are areas, averaged over directions and for a mole of the formula as it's written. A relative one has the largest as 100, and is null where symmetry forbids the line. Brackets give the direction of the field that is absorbed. Only the main shares of the kinetic energy are given.", "The remaining notes are on the crystal's structure and ground state.", "A real form can lie above another if it is made at high pressure or temperature. DFT can also misrank two forms, as r²SCAN puts rutile above anatase, and hcp Co above bcc.", "The gap in r²SCAN is typically 20 to 30% too narrow, by our tests."], "values": {"infrared_active_lines": 13, "strongest_line_cm-1": 993, "its_intensity_km_per_mol": 1890, "total_intensity_km_per_mol": 4754, "highest_polar_longitudinal_frequency_cm-1": 1139, "lines": [{"frequency_cm-1": 32, "symmetry": "B1", "relative_intensity": null, "raman_active": false, "kinetic_energy": "La 41%, O 38%, P 20%", "motion": "shifts PO₄ groups"}, {"frequency_cm-1": 104, "symmetry": "B1", "relative_intensity": null, "raman_active": false, "kinetic_energy": "La 48%, O 42%"}, {"frequency_cm-1": 110, "symmetry": "E2", "relative_intensity": null, "raman_active": true, "kinetic_energy": "La 81%"}, {"frequency_cm-1": 117, "symmetry": "A2 (∥ c)", "relative_intensity": 0, "raman_active": false, "kinetic_energy": "O 98%", "motion": "turns PO₄ groups"}, {"frequency_cm-1": 121, "symmetry": "E1 (⊥ c)", "relative_intensity": 0, "raman_active": true, "kinetic_energy": "La 78%"}, {"frequency_cm-1": 136, "symmetry": "B2", "relative_intensity": null, "raman_active": false, "kinetic_energy": "La 75%"}, {"frequency_cm-1": 148, "symmetry": "E1 (⊥ c)", "relative_intensity": 6, "raman_active": true, "kinetic_energy": "O 52%, La 28%, P 19%", "motion": "shifts PO₄ groups"}, {"frequency_cm-1": 182, "symmetry": "E2", "relative_intensity": null, "raman_active": true, "kinetic_energy": "O 93%", "motion": "turns PO₄ groups"}, {"frequency_cm-1": 184, "symmetry": "E1 (⊥ c)", "relative_intensity": 0, "raman_active": true, "kinetic_energy": "O 97%", "motion": "turns PO₄ groups"}, {"frequency_cm-1": 197, "symmetry": "B2", "relative_intensity": null, "raman_active": false, "kinetic_energy": "O 91%", "motion": "turns PO₄ groups"}, {"frequency_cm-1": 205, "symmetry": "A2 (∥ c)", "relative_intensity": 25, "raman_active": false, "kinetic_energy": "O 50%, La 39%", "motion": "shifts PO₄ groups"}, {"frequency_cm-1": 211, "symmetry": "E1 (⊥ c)", "relative_intensity": 7, "raman_active": true, "kinetic_energy": "O 72%", "motion": "stretches La–O"}, {"frequency_cm-1": 221, "symmetry": "E2", "relative_intensity": null, "raman_active": true, "kinetic_energy": "O 69%, P 18%", "motion": "shifts PO₄ groups"}, {"frequency_cm-1": 222, "symmetry": "B1", "relative_intensity": null, "raman_active": false, "kinetic_energy": "O 88%", "motion": "turns PO₄ groups"}, {"frequency_cm-1": 233, "symmetry": "E1 (⊥ c)", "relative_intensity": 24, "raman_active": true, "kinetic_energy": "O 74%, La 16%", "motion": "stretches La–O"}, {"frequency_cm-1": 244, "symmetry": "B2", "relative_intensity": null, "raman_active": false, "kinetic_energy": "O 61%, P 25%", "motion": "shifts PO₄ groups"}, {"frequency_cm-1": 367, "symmetry": "E2", "relative_intensity": null, "raman_active": true, "kinetic_energy": "O 100%", "motion": "bends PO₄ groups"}, {"frequency_cm-1": 407, "symmetry": "A1", "relative_intensity": null, "raman_active": true, "kinetic_energy": "O 100%", "motion": "bends PO₄ groups"}, {"frequency_cm-1": 451, "symmetry": "A1", "relative_intensity": null, "raman_active": true, "kinetic_energy": "O 100%", "motion": "bends PO₄ groups"}, {"frequency_cm-1": 494, "symmetry": "E2", "relative_intensity": null, "raman_active": true, "kinetic_energy": "O 100%", "motion": "bends PO₄ groups"}, {"frequency_cm-1": 520, "symmetry": "E1 (⊥ c)", "relative_intensity": 9, "raman_active": true, "kinetic_energy": "O 74%, P 26%", "motion": "bends PO₄ groups"}, {"frequency_cm-1": 539, "symmetry": "B1", "relative_intensity": null, "raman_active": false, "kinetic_energy": "O 75%, P 25%", "motion": "bends PO₄ groups"}, {"frequency_cm-1": 557, "symmetry": "B2", "relative_intensity": null, "raman_active": false, "kinetic_energy": "O 77%, P 22%", "motion": "bends PO₄ groups"}, {"frequency_cm-1": 570, "symmetry": "E1 (⊥ c)", "relative_intensity": 0, "raman_active": true, "kinetic_energy": "O 76%, P 23%", "motion": "bends PO₄ groups"}, {"frequency_cm-1": 606, "symmetry": "A2 (∥ c)", "relative_intensity": 13, "raman_active": false, "kinetic_energy": "O 69%, P 30%", "motion": "bends PO₄ groups"}, {"frequency_cm-1": 619, "symmetry": "E2", "relative_intensity": null, "raman_active": true, "kinetic_energy": "O 69%, P 30%", "motion": "bends PO₄ groups"}, {"frequency_cm-1": 967, "symmetry": "E2", "relative_intensity": null, "raman_active": true, "kinetic_energy": "O 100%", "motion": "stretches P–O symmetrically"}, {"frequency_cm-1": 978, "symmetry": "A1", "relative_intensity": null, "raman_active": true, "kinetic_energy": "O 100%", "motion": "stretches P–O symmetrically"}, {"frequency_cm-1": 991, "symmetry": "B1", "relative_intensity": null, "raman_active": false, "kinetic_energy": "O 58%, P 42%", "motion": "stretches P–O antisymmetrically"}, {"frequency_cm-1": 993, "symmetry": "E1 (⊥ c)", "relative_intensity": 100, "raman_active": true, "kinetic_energy": "O 57%, P 43%", "motion": "stretches P–O antisymmetrically"}, {"frequency_cm-1": 1032, "symmetry": "E1 (⊥ c)", "relative_intensity": 8, "raman_active": true, "kinetic_energy": "O 59%, P 41%", "motion": "stretches P–O antisymmetrically"}, {"frequency_cm-1": 1038, "symmetry": "B2", "relative_intensity": null, "raman_active": false, "kinetic_energy": "O 57%, P 43%", "motion": "stretches P–O antisymmetrically"}, {"frequency_cm-1": 1039, "symmetry": "A2 (∥ c)", "relative_intensity": 59, "raman_active": false, "kinetic_energy": "O 55%, P 45%", "motion": "stretches P–O antisymmetrically"}, {"frequency_cm-1": 1086, "symmetry": "E2", "relative_intensity": null, "raman_active": true, "kinetic_energy": "O 58%, P 42%", "motion": "stretches P–O antisymmetrically"}]}, "structure": {"cell": {"a": 7.239, "c": 6.464}, "sites": [["La", "3c", 0.5, 0, 0], ["P", "3d", 0.5, 0, 0.5], ["O", "12k", 0.136, 0.4477, 0.3121]], "relaxed_in": "r²SCAN", "starting_structure": "a calculated one from the Materials Project"}, "ground_state": {"method": "r²SCAN", "program": "dft", "energy_above_hull_meV_per_atom": 36, "magnetic_order": "none"}, "notes_on_the_results": {"notes": ["The Born charges, as means over directions and each element's atoms, are 4.10 for La, 3.54 for P and −1.91 for O. A line's dipole needn't follow from the mean Born charges, since their principal values run from 3.06 to 4.98 for La, from 2.71 to 4.22 for P and from −2.92 to −0.90 for O.", "The remaining notes are on the crystal's structure and ground state.", "The crystal lies 36 meV per atom above another structure of this formula, a measured one (COD 9001647) in space group P2_1/c."]}, "run_times": {"this_property": ["r²SCAN DFPT Γ-point phonons, permittivity and Born charges with their ground state (18 atoms, 4×4×4 k-mesh, further k-points of its own for the field's response): 51 s on 16 vCPUs (AMD EPYC)."]}}